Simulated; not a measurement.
{"formula": "GdO(NO3)", "space_group": "Aem2", "property": "Bader charges", "method": {"name": "r²SCAN+rVV10, with Bader's analysis of the density", "program": "our DFT code", "known_error": "In our tests on over 100 crystals, our DFT code's and VASP's mean charges of an element differed by 0.01 e in the median, and by about 0.3 e at most, in perchlorates, where our DFT code's match a calculation with all the electrons."}, "notes": ["Sites are numbered by element in the order of the structure's list, and are given only where an element's atoms differ by 0.05 e or more.", "A Bader charge is not an oxidation state: in a salt it's usually smaller, and in an alloy it also counts how the atoms share the space.", "Our own script averages the atoms' charges, and gives any maximum of the density on a bond between two like atoms of a non-metal or metalloid to those atoms.", "The remaining notes are on the crystal's structure and ground state.", "The gap in r²SCAN+rVV10 is typically 20 to 30% too narrow, by our tests.", "r²SCAN+rVV10 can choose the wrong magnetic order, or give one to a crystal that really has none."], "caution": "The crystal's structure or ground state is in some doubt; see the notes after the results.", "structure": {"cell": {"a": 9.474, "b": 5.526, "c": 5.626}, "sites": [["Gd", "4c", 0.1225, 0.25, 0], ["N", "4c", 0.3508, 0.25, 0.3798], ["O", "4a", 0, 0, 0.2404], ["O", "4c", 0.4552, 0.25, 0.4978], ["O", "8d", 0.2895, 0.0548, 0.309]], "relaxed_in": "r²SCAN+rVV10", "starting_structure": "a calculated one, made by putting other elements into a structure from the Materials Project or the Crystallography Open Database and relaxing it with the learned potential PET-OMat"}, "values": {"mean_charges_e": {"Gd": 2.19, "N": 0.91, "O": -0.78}, "charges_of_unlike_sites_e": {"O1": -1.36, "O2": -0.39, "O3": -0.68}, "mean_basin_volumes_Å3": {"Gd": 14.7, "N": 5.5, "O": 13.4}}, "ground_state": {"method": "r²SCAN+rVV10", "program": "our DFT code", "energy_above_hull_meV_per_atom": 0, "magnetic_order": "antiferromagnetic"}, "notes_on_the_results": {"notes": ["The remaining notes are on the crystal's structure and ground state.", "The crystal's relaxation moved far from the starting structure."]}, "run_times": {"this_property": ["Our DFT code, r²SCAN+rVV10 single point with Bader charges (12 atoms, 256 k-points, spin-polarised): 69 s on 16 vCPUs (Intel Xeon)."]}}